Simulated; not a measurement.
{"formula": "TaSb2", "space_group": "C2/m", "property": "relaxed structure and formation energy", "method": {"name": "r²SCAN", "program": "dft", "known_error": "On compounds other than oxides and halides in our tests, it missed measured formation enthalpies by 0.06 eV per atom and volumes by 1.6% on average."}, "notes": ["A learned potential took the relaxation's first steps, and DFT finished it. No distortion of lower symmetry was looked for, except any that an order of spins or orbitals brings, so the crystal may be unstable against one.", "The values with spin–orbit coupling rest on a further run, with no atom moved. All the others leave it out.", "The hull is built from a list of measured and predicted phases of these elements, in the same method. Most of those were relaxed by a learned potential and then loosely by DFT, which in a few left the potential's cell as it was.", "In our tests the cohesive energies of 22 transition metals missed by 0.4 eV per atom on average, and a compound carries its elements' errors in proportion.", "The states at the Fermi level are averaged over about 0.1 eV.", "A label such as Sb1 counts that element's sites, in the structure's order.", "The formation energy is relative to bcc Ta and rhombohedral Sb."], "values": {"formation_energy_eV_per_atom": -0.18, "energy_above_hull_meV_per_atom": 0, "cohesive_energy_eV_per_atom": 4.53, "band_gap_eV": 0.0, "states_at_fermi_level_per_eV_per_atom": 0.11, "unenhanced_sommerfeld_coefficient_mJ_per_K2_per_mol_of_atoms": 0.27, "density_g_per_cm3": 10.33, "volume_Å3_per_atom": 22.74, "magnetic_order": "none", "formation_energy_with_spin_orbit_eV_per_atom": -0.18, "band_gap_with_spin_orbit_eV": 0.0, "states_at_fermi_level_with_spin_orbit_per_eV_per_atom": 0.11, "dimensions_of_bonding": 3, "is_polar": false, "nearest_neighbours_Å": {"Sb–Sb": 2.8, "Ta–Sb": 2.85}, "neighbours": {"Ta": "8 Sb at 2.85 to 3.00 Å and 3 Ta (1 at 3.11 and 2 at 3.69 Å)", "Sb1": "3 Sb (1 at 2.80 and 2 at 3.05 Å) and 3 Ta (2 at 2.85 and 1 at 2.90 Å)", "Sb2": "5 Ta (4 at 2.92 and 1 at 3.00 Å) and 3 Sb (1 at 3.29 and 2 at 3.31 Å)"}, "lowest_mixture_of_other_formulas": [{"formula": "Ta5Sb4", "space_group": "I4/m", "share_of_atoms": 0.6, "formation_energy_eV_per_atom": -0.208, "structure_is_from": "the Materials Project"}, {"formula": "Sb", "share_of_atoms": 0.4}], "energy_above_that_mixture_meV_per_atom": -55}, "measured": ["The measured Sommerfeld coefficient is 1.2 mJ/K² per mole of formula units, below 10 K, from the heat capacity, on a single crystal (Fujii et al., arXiv:2312.11007, 2023).", "Measured: Sommerfeld coefficient 0.4 mJ/(K² mol of atoms) (below 10 K, from the heat capacity, on a single crystal)."], "structure": {"cell": {"a": 10.272, "b": 3.69, "c": 8.356, "beta": 120.48}, "sites": [["Ta", "4i", 0.151, 0, 0.1893], ["Sb", "4i", 0.1483, 0, 0.5347], ["Sb", "4i", 0.4048, 0, 0.11]], "relaxed_in": "r²SCAN", "before_relaxation": {"source": "a calculated one from the Materials Project", "space_group": "C2/m", "cell": {"a": 10.275, "b": 3.698, "c": 8.358, "beta": 120.53}, "sites": [["Ta", "4i", 0.1511, 0, 0.189], ["Sb", "4i", 0.1483, 0, 0.5353], ["Sb", "4i", 0.4046, 0, 0.1103]]}}, "notes_on_the_results": {"notes": ["Learned potentials relaxed some other structures of this formula and put them higher, and DFT didn't calculate them. The nearest is in space group I4/mcm, and is estimated to lie about 90 meV per atom higher.", "The relaxed crystal is itself among the listed phases, one from the Materials Project, and the Materials Project or the COD lists a sample in its space group.", "No lower state came from starting with parallel spins.", "It has no gap, as the valence and conduction bands overlap, by at least 0.38 eV.", "With spin–orbit coupling it has no gap, as the valence and conduction bands overlap by at least 0.34 eV. Without it there is none, as they overlap by at least 0.38 eV. The two overlaps come from different k-points, so a change in them needn't all be the coupling's."]}, "run_times": {"relaxation_and_ground_state": ["r²SCAN single point, 5 runs (6 atoms): from 8 s (240 k-points, light settings) to 39 s (240 k-points, spin-polarised, light settings) on 4 vCPUs (AMD EPYC), summing to 1.8 min.", "r²SCAN relaxation (6 atoms, 300 k-points, 6 steps): 17 s on 16 vCPUs (AMD EPYC).", "r²SCAN single point with band energies, 2 runs (6 atoms, 384 k-points): 15 s (bands at 482 k-points) and 44 s (bands at 1,583 k-points) on 16 vCPUs (Intel Xeon).", "r²SCAN single point with band energies, 2 runs (6 atoms, 384 k-points): 14 s (bands at 20 k-points) and 16 s (bands at 15 k-points) on 4 vCPUs (AMD EPYC).", "r²SCAN single point with density of states (6 atoms, 144 k-points, 1,152-point k-mesh for the density of states): 8 s on 16 vCPUs (Intel Xeon).", "r²SCAN+SOC single point with density of states (6 atoms, 144 k-points, 1,152-point k-mesh for the density of states): 45 s on 16 vCPUs (AMD EPYC).", "r²SCAN+SOC single point with band energies (6 atoms, 144 k-points, bands at 11 k-points): 13 s on 16 vCPUs (AMD EPYC).", "Together these used 47 vCPU-minutes."]}}